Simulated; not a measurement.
{"formula": "Rb3Cr(O2)4", "space_group": "I-42m", "property": "refractive index and optical absorption", "method": {"name": "r²SCAN by independent particles, moved to HSE06's gap, without excitons, local fields, phonons or spin–orbit coupling", "program": "dft", "known_error": "We have no test on magnets, and in our tests on 54 other crystals with direct gaps over 1.2 eV, it missed the refractive index measured below the gap by 3% on average."}, "notes": ["In a magnet one shift for all transitions is crude, and those within an ion's own shell, which colour many such crystals, are missing.", "The onsets share the error of HSE06's gap. In our tests on 44 magnetic insulators of 3d metals, HSE06 missed the measured gap, mostly an edge of absorption, by 0.7 eV on average, and was usually too wide.", "Coordinates of k are in the reciprocal axes of the conventional cell.", "The remaining notes are on the crystal's structure and ground state.", "r²SCAN can choose the wrong magnetic order, or give one to a crystal that really has none."], "caution": "The crystal's structure or ground state is in some doubt; see the notes after the results.", "values": {"refractive_index_at_long_wavelengths": 1.76, "electronic_permittivity": 3.08, "refractive_index_at_589_nm": 1.79, "refractive_index_at_589_nm_by_polarisation": {"across c": 1.79, "along c": 1.81}, "birefringence_at_long_wavelengths": 0.027, "birefringence_at_589_nm": 0.023, "abbe_number": 26, "onset_of_direct_absorption_at_1_per_μm_eV": 3.98, "onset_above_band_gap_eV": 0.03, "onset_of_direct_absorption_at_10_per_μm_eV": 4.29, "direct_absorption_at_589_nm_per_μm": 0, "efficiency_of_an_ideal_solar_cell_0.5_μm_thick_by_direct_absorption_percent": 0.0}, "structure": {"cell": {"a": 6.979, "c": 7.793}, "sites": [["Rb", "2a", 0, 0, 0], ["Rb", "4d", 0, 0.5, 0.25], ["Cr", "2b", 0, 0, 0.5], ["O", "8i", 0.1288, 0.1288, 0.3245], ["O", "8i", 0.1976, 0.1976, 0.4862]], "relaxed_in": "r²SCAN", "starting_structure": "a calculated one from the Materials Cloud three-dimensional crystals database, as copied in the data set Massive Atomic Diversity"}, "ground_state": {"method": "r²SCAN", "program": "dft", "energy_above_hull_meV_per_atom": 231, "magnetic_order": "ferromagnetic", "kind_of_order_is_decided_in_this_method": false}, "notes_on_the_results": {"notes": ["Every transition is moved up by 1.40 eV, which makes the least direct gap 3.96 eV, as in HSE06. That is also its band gap, to within 0.02 eV.", "The transition across r²SCAN's least direct gap, at the zone-boundary point k = (0.5, 0.5, 0), is weak: its Kane energy 2|p|²/m is 0.02 eV, as a mean over polarisations (0.03 across c and 0.00 along c). The first transition at that point whose mean Kane energy is 1 eV or more lies 2.14 eV higher.", "Some polarisation reaches 1 per μm at 3.97 eV, and at 4.15 eV all of them do, a spread of 0.18 eV. By axis, it is first reached at 3.97 eV across c and 4.15 eV along c.", "Up to 11 eV, the mean ε₂, smoothed by 0.1 eV, has 10 peaks, of which the lowest in energy and the most prominent are 1.7 at 4.4 eV, 4.9 at 6.1 eV, 6.5 at 6.8 eV and 3.0 at 10.1 eV.", "The remaining notes are on the crystal's structure and ground state.", "The magnetic order is undecided, since the lowest states are too close to rank with confidence.", "The gap depends on the order: in r²SCAN and on the same k-points, another state, with opposed spins and no net moment, has a gap that is 0.06 eV wider.", "Without a U, the gap in r²SCAN of a compound with moments on an open d shell can be several times too narrow."]}, "run_times": {"this_property": ["HSE06 single point with band energies (12 atoms, 45 k-points, bands at 4 k-points, spin-polarised): 35 s on 16 vCPUs (AMD EPYC).", "r²SCAN single point with independent-particle optics (12 atoms, 192 k-points, 48-point k-mesh for the optics, 90 bands, k·p interpolation between the k-points, spin-polarised): 48 s on 4 vCPUs (AMD EPYC).", "r²SCAN single point with independent-particle optics (12 atoms, 192 k-points, 1 k-point for the optics, 26 empty bands, spin-polarised): 51 s on 4 vCPUs (AMD EPYC).", "Together these used 16 vCPU-minutes."]}}